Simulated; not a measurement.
{"formula": "K2S", "space_group": "Fm-3m", "property": "relaxed structure and ground state", "method": {"name": "optB88-vdW", "program": "VASP 6.6.1", "in_general": "The crystal is relaxed with density functional theory in VASP, a plane-wave PAW code, using optB88-vdW, a nonlocal van der Waals functional, with spin. DFT starts from a learned potential's guess (PET-MAD or PET-OMat) where that lies near the starting structure, and from the starting structure too where the guess goes far. A few collinear magnetic orders are tried wherever a moment survives, and the relaxation keeps the starting symmetry unless such an order lowers it. All this is at 0 K, for perfectly ordered crystals, without zero-point energy, spin–orbit coupling or a Hubbard U. VASP gives the energies, forces and stresses, and our own optimiser moves the atoms and the cell, with the stress corrected for the finite cutoff."}, "values": {"volume_Å3_per_atom": 33.16, "density_g_per_cm3": 1.84, "formation_energy_eV_per_atom": -1.231, "band_gap_eV": 2.29, "least_direct_gap_eV": 2.5, "magnetic_order": "none"}, "structure": {"cell": {"a": 7.355}, "sites": [["K", "8c", 0.25, 0.25, 0.25], ["S", "4a", 0, 0, 0]], "relaxed_in": "optB88-vdW", "starting_structure": "a measured one from the Crystallography Open Database", "before_relaxation": {"space_group": "Fm-3m", "cell": {"a": 7.391}, "sites": [["K", "8c", 0.25, 0.25, 0.25], ["S", "4a", 0, 0, 0]]}}, "measured": ["Measured at an unlisted temperature: a = 7.391 Å (Zintl et al., Zeitschrift für Elektrochemie und angewandte physikalische Chemie 40, 588, 1934; COD 1011375). Cells that old were often given in kX units, and so may be 0.2% too short. The relaxed volume is 1.4% smaller."], "notes_on_the_results": {"notes": ["Relaxed K₂S: space group Fm-3m, 3 atoms in the primitive cell, 33.16 Å³ per atom, 1.84 g/cm³", "Neighbours: K has 4 S at 3.18 Å [KS₄ tetrahedron]. S has 8 K at 3.18 Å [SK₈ cube]. The shortest K–K distance is 3.68 Å.", "Formation energy: −1.231 eV per atom, from bcc K (space group Im-3m) and orthorhombic S₈ (space group Fddd).", "Magnetism: no moments survive from a start with parallel spins.", "Band gap (optB88-vdW): 2.29 eV, indirect, from X to Γ. The least direct gap is 2.50 eV, at Γ."]}, "run_times": {"this_calculation": ["VASP, optB88-vdW single point, 2 runs (3 atoms): 16 s (4×4×4 k-mesh, spin-polarised, light settings) and 24 s (6×6×6 k-mesh) on 16 vCPUs.", "The learned potential PET-OMat, finite-difference Hessian to precondition DFT's relaxation (3 atoms): 15 s on 4 vCPUs (Intel Xeon).", "VASP, optB88-vdW relaxation (3 atoms, 4×4×4 k-mesh, 3 steps): 31 s on 16 vCPUs (AMD EPYC).", "VASP, optB88-vdW single point with band energies (3 atoms, 5×5×5 k-mesh, bands at 34 k-points): 24 s on 16 vCPUs (AMD EPYC).", "Together these used 26 vCPU-minutes."]}}